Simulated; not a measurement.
{"conductor": "Ta (bcc)", "boundary": "Σ11 (110) twist boundary", "disorientation_deg": 50.5, "series": ["The resistance of grain boundaries in Ta (bcc): twist on (110)", "The resistance of the Σ11 (110) twist boundary in cubic conductors"], "method": "Landauer transmission at zero bias between two semi-infinite perfect crystals, from plane-wave PAW DFT in our DFT code, in r²SCAN, PBEsol, LAK (the meta-GGA of Lebeda, Aschebrock and Kümmel) and PBEsol+SOC (with spin–orbit coupling), all on one structure. The junction's potential comes from a slab of 231 atoms, with about 15 Å or more of each crystal, k-points that span 38 Å or more, a Gaussian smearing of 0.1 eV and no search for lower electronic states. Each crystal's potential comes from a bulk run of its own. The plane waves fade out smoothly around 330 eV in r²SCAN, 300 eV in PBEsol, 570 eV in LAK and 300 eV in PBEsol+SOC. The conductance per area, G, is averaged over the electrons' energies at 300 K, with the atoms at rest, and is summed over 349 inequivalent k-points in r²SCAN, which the program refined. With G₁ and G₂ the perfect crystals' ballistic conductances, the specific resistance is 1/G − (1/G₁ + 1/G₂)/2, a formula that takes the arriving electrons' directions to be randomised. 1 fΩ m² is 10⁻¹⁵ Ω m². In r²SCAN, PBEsol, LAK and PBEsol+SOC we left out the program's second self-consistent run, at 300 K and on refined k-points.", "structure_found_by": "The clean boundary is flat, ordered and at 0 K. 1,538 trials on interatomic potentials, ranked by the learned potential PET-MAD, proposed its forms. r²SCAN relaxed the best in a periodic bicrystal, whose boundaries are about 15 Å apart, and this is the lowest that ended soundly, or the simplest that ties with it. It was then set between two perfect crystals at r²SCAN's lattice, which were held at the offset of that bicrystal's grains, and r²SCAN relaxed the 21 Å between them again, in a slab with about 7 Å or more of each.", "tests": "On 15 ordered grain boundaries in 11 conductors, 25 Å of each crystal in the slab changed the resistance by at most 0.5%. Relaxing a region about 10 Å thicker around each of those boundaries changed its resistance by at most 2%. As a second code, SIESTA with TBtrans repeated 200 of our smaller ordered boundaries in PBEsol, on the same structures and by the same formula. Of those, 95 had a guest, and 183 were drawn at random. It gave no result on 2 more. Our DFT code's whole resistance differed from SIESTA's by a median 1.3%, and by at most 20%.", "lab_check": "This method missed its lab check. As a share of what measured polycrystals show for each boundary crossed, which is itself uncertain by up to twofold, the median resistance of clean coincidence boundaries was about 90% in Al, 20% in Cu and 20% in Ni. Against less certain measurements it was about 50% in Au and 80% in Mo. Aluminium's coherent twin resisted 9 times as much as in its one measurement, in each of two programs. Earlier studies by this method missed too, as real boundaries in bulk metals resisted more than the calculated ones.", "results": {"r²SCAN": {"specific_resistance_fOhm_m2": 0.607, "conductance_per_fOhm_m2": 0.84, "perfect_crystal's_ballistic_conductance_per_fOhm_m2": 1.71, "percent_of_channels_reflected": 50.9, "percent_that_must_reflect_for_want_of_a_channel_at_the_same_wavevector_of_this_cell": 4.0, "program's_estimate_of_the_k_sum's_error_in_the_conductance_percent": 0.7}, "PBEsol": {"specific_resistance_fOhm_m2": 0.568, "conductance_per_fOhm_m2": 0.8793, "perfect_crystal's_ballistic_conductance_per_fOhm_m2": 1.76, "percent_of_channels_reflected": 50.0, "percent_that_must_reflect_for_want_of_a_channel_at_the_same_wavevector_of_this_cell": 3.5, "program's_estimate_of_the_k_sum's_error_in_the_conductance_percent": 0.8}, "LAK": {"specific_resistance_fOhm_m2": 0.668, "conductance_per_fOhm_m2": 0.7797, "perfect_crystal's_ballistic_conductance_per_fOhm_m2": 1.63, "percent_of_channels_reflected": 52.1, "percent_that_must_reflect_for_want_of_a_channel_at_the_same_wavevector_of_this_cell": 4.0, "program's_estimate_of_the_k_sum's_error_in_the_conductance_percent": 0.8}, "PBEsol+SOC": {"specific_resistance_fOhm_m2": 0.576, "conductance_per_fOhm_m2": 0.8709, "perfect_crystal's_ballistic_conductance_per_fOhm_m2": 1.75, "percent_of_channels_reflected": 50.2, "percent_that_must_reflect_for_want_of_a_channel_at_the_same_wavevector_of_this_cell": 4.0, "program's_estimate_of_the_k_sum's_error_in_the_conductance_percent": 0.9}}, "range_across_methods_as_percent_of_their_mean": 16.4, "resistivity_that_one_such_boundary_across_a_line_every_10_nm_would_add_uOhm_cm": {"r²SCAN": 6.07, "PBEsol": 5.68, "LAK": 6.68, "PBEsol+SOC": 5.76}, "copper_calculated_likewise": {"boundary": "Σ5 (210)[001] symmetric tilt boundary", "specific_resistance_fOhm_m2": {"r²SCAN": 0.142, "PBEsol": 0.14, "LAK": 0.146}, "this_boundary's_over_that": {"r²SCAN": 4.3, "PBEsol": 4.1, "LAK": 4.6}}, "the_boundary": {"about": "In r²SCAN, for the clean boundary in the periodic bicrystal. A bond joins atoms within 3.99 Å. An atom is disturbed if its neighbours lie, as a root mean square, over a tenth of the shortest bond from their places in either grain.", "lattice_constants_A": [3.305, 3.305, 3.305], "energy_J_m2": 0.707, "excess_volume_A3_per_A2": 0.09, "repeat's_area_A2": 85.0, "the_boundary's_plane_is": "no mirror or glide plane", "disturbed_atoms_per_nm2": 23.5, "net_bonds_missing_per_nm2": 1.2, "shortest_distances_A": {"bicrystal": {"Ta–Ta": 2.71}, "bulk": {"Ta–Ta": 2.86}}}, "its_electrons": {"method": "r²SCAN", "percent_reflected_at_0.15_eV_below_the_Fermi_level_at_it_and_0.15_eV_above": [50, 51, 52], "least_and_most_Bader_charge_e": {"between_the_crystals": {"Ta": [-0.12, 0.11]}, "in_the_lower_crystal": {"Ta": 0.0}}}, "structure": {"repeat_in_the_plane_A": [[5.4804, 0.0, 0.0], [0.0, 15.501, 0.0]], "lower_crystal": {"fills_the_heights_below_A": 3.556, "vectors_A": [[0.4982, -2.8184, 0.0], [2.4911, 1.4092, 0.0], [-1.4947, 0.7046, 2.3369]], "atoms_A": [["Ta", 2.491, 9.16, 7.061]]}, "atoms_between_A": [["Ta", 3.989, 8.455, 4.723], ["Ta", 0.998, 9.863, 4.724], ["Ta", 3.487, 11.273, 4.721], ["Ta", 0.496, 12.683, 4.724], ["Ta", 2.985, 14.092, 4.723], ["Ta", -0.005, 0.001, 4.723], ["Ta", 2.487, 1.409, 4.728], ["Ta", 4.98, 2.819, 4.732], ["Ta", 1.993, 4.227, 4.733], ["Ta", 4.486, 5.636, 4.729], ["Ta", 1.498, 7.045, 4.724], ["Ta", 1.99, 11.98, 7.054], ["Ta", 4.983, 10.565, 7.054], ["Ta", 4.478, 13.392, 7.054], ["Ta", 2.495, 9.154, 7.053], ["Ta", 1.485, 14.802, 7.049], ["Ta", 0.007, 7.744, 7.05], ["Ta", 3.972, 0.71, 7.058], ["Ta", 3.0, 6.336, 7.06], ["Ta", 0.984, 2.116, 7.072], ["Ta", 0.507, 4.929, 7.075], ["Ta", 3.485, 3.523, 7.08], ["Ta", 3.486, 11.272, 9.382], ["Ta", 0.489, 12.686, 9.388], ["Ta", 1.002, 9.858, 9.389], ["Ta", 2.974, 14.102, 9.387], ["Ta", 3.998, 8.443, 9.388], ["Ta", 5.455, 0.013, 9.397], ["Ta", 1.517, 7.032, 9.4], ["Ta", 2.464, 1.416, 9.415], ["Ta", 4.505, 5.63, 9.419], ["Ta", 4.968, 2.819, 9.43], ["Ta", 1.999, 4.226, 9.431], ["Ta", 4.488, 13.412, 11.685], ["Ta", 2.484, 9.133, 11.686], ["Ta", 4.974, 10.552, 11.704], ["Ta", 1.993, 11.989, 11.708], ["Ta", 1.466, 14.826, 11.701], ["Ta", 0.029, 7.721, 11.707], ["Ta", 3.927, 0.722, 11.735], ["Ta", 3.045, 6.325, 11.743], ["Ta", 0.948, 2.121, 11.767], ["Ta", 0.535, 4.925, 11.771], ["Ta", 3.48, 3.523, 11.774], ["Ta", 2.98, 13.991, 13.963], ["Ta", 4.004, 8.557, 13.971], ["Ta", 0.962, 9.915, 13.998], ["Ta", 0.526, 12.644, 14.011], ["Ta", 3.479, 11.275, 14.04], ["Ta", 5.337, 15.416, 14.064], ["Ta", 1.655, 7.122, 14.085], ["Ta", 4.682, 5.689, 14.131], ["Ta", 2.061, 4.235, 14.133], ["Ta", 2.278, 1.348, 14.127], ["Ta", 4.877, 2.803, 14.134], ["Ta", 2.114, 11.984, 16.438], ["Ta", 4.787, 10.552, 16.437], ["Ta", 4.971, 13.44, 16.441], ["Ta", 1.91, 9.096, 16.444], ["Ta", 2.513, 14.873, 16.484], ["Ta", 4.335, 7.662, 16.505], ["Ta", 0.702, 3.523, 16.532], ["Ta", 3.654, 4.89, 16.562], ["Ta", 3.217, 2.164, 16.576], ["Ta", 1.205, 6.238, 16.608], ["Ta", 0.17, 0.807, 16.6], ["Ta", 0.699, 11.272, 18.8], ["Ta", 3.234, 9.871, 18.806], ["Ta", 3.642, 12.672, 18.803], ["Ta", 1.132, 14.073, 18.83], ["Ta", 0.256, 8.473, 18.838], ["Ta", 2.715, 7.076, 18.872], ["Ta", 4.148, 15.468, 18.866], ["Ta", 2.186, 4.238, 18.864], ["Ta", 4.686, 2.8, 18.869], ["Ta", 5.172, 5.661, 18.887], ["Ta", 1.695, 1.38, 18.888], ["Ta", 2.18, 11.976, 21.147], ["Ta", 4.693, 10.569, 21.148], ["Ta", 5.153, 13.38, 21.157], ["Ta", 1.717, 9.165, 21.161], ["Ta", 4.207, 7.762, 21.176], ["Ta", 1.206, 6.349, 21.185], ["Ta", 2.66, 14.782, 21.173], ["Ta", 3.69, 4.934, 21.185], ["Ta", 0.18, 0.691, 21.185], ["Ta", 0.693, 3.521, 21.189], ["Ta", 3.177, 2.107, 21.184], ["Ta", 1.686, 1.402, 23.516], ["Ta", 2.189, 4.229, 23.516], ["Ta", 2.692, 7.051, 23.52], ["Ta", 3.196, 9.865, 23.501], ["Ta", 3.672, 12.679, 23.499], ["Ta", 4.174, -0.008, 23.52], ["Ta", 4.678, 2.813, 23.516], ["Ta", 5.18, 5.641, 23.516], ["Ta", 0.206, 8.459, 23.514], ["Ta", 0.694, 11.272, 23.495], ["Ta", 1.179, 14.085, 23.511]], "upper_crystal": {"fills_the_heights_above_A": 24.681, "vectors_A": [[2.4911, -1.4092, 0.0], [0.4982, 2.8184, 0.0], [-1.4947, -0.7046, 2.3369]], "atoms_A": [["Ta", 3.183, 2.113, 21.176]]}}, "run_times": ["r²SCAN relaxation between two leads, in our DFT code (165 atoms): 27 s on one H100.", "r²SCAN transmission in our DFT code (231 atoms): 705 s on one H100.", "PBEsol transmission in our DFT code (231 atoms): 521 s on one H100.", "LAK transmission in our DFT code (231 atoms): 534 s on one H100.", "PBEsol+SOC transmission in our DFT code (231 atoms): 3,766 s on one H100."]}